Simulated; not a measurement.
{"material": "amorphous Dy₀.₈Al₀.₂O₁.₀₉N₀.₂₇ on InGaAs₂", "family": "amorphous insulators on silicon, germanium and other cubic channels", "design": {"channel": "InGaAs2", "host": "Dy", "guest": "Al", "share": 0.2, "nitrogen": 0.2}, "what": "one cell of amorphous Dy₀.₈Al₀.₂O₁.₀₉N₀.₂₇", "formula": "Al9Dy35N12O48", "method": "Quenched from the melt with the learned potential PET-MAD, which also gave the vibrations, and relaxed with its cell in r²SCAN (our DFT code). The gap with vibrations is from one snapshot, so its difference from the gap at rest is noisy. A gap is at Γ. It passes over one filled level for every 20 anions, and up to as many empty ones that are spread over fewer than ten atoms. The optical permittivity is from r²SCAN in VASP.", "check_against_measurements": {"summary": "This method failed its check, against internal photoemission from one group on 12 channels and photoemission from seven groups on silicon. Between channels, a change in the insulator's conduction edge over the channel's valence edge was 0.68 eV off (root mean square), where 0.5 was allowed and predicting no change gives 0.70. A change of insulator was 0.69 eV off for electrons, against 0.64, and 0.87 for holes, against 0.92. Without silica, both were about twice as far off as predicting no change. Against internal photoemission, the conduction edges of insulators other than silica lay 0.5 eV too low on silicon, on average, and 0.5 eV too high on germanium. Barriers for holes were 0.7 eV too high on average, and Al₂O₃'s and HfO₂'s on silicon 0.9 to 2.3 eV too high. Nine of the alloy channels weren't compared, SiGe among them. The channel's gap, which the barrier for electrons subtracts, is unchecked, as are the density, the permittivity and the bonds.", "properties": {}}, "known_limit": "Where our DFT code holds a lanthanide's 4f shell in the core, it uses pslibrary's PAW files with an added f projector. That projector was set by agreement with VASP, so a repeat in VASP isn't wholly independent.", "caveats": ["The learned potential treated Dy as Y. DFT has Dy with its 4f shell in the core, so the edges leave out any 4f levels.", "By our own rule, a cell is partly crystallised if its cations' strongest Bragg peak is over half a perfect crystal's. Glassy ones have 0.15 to 0.4 of it, and some lie between.", "The hybrid's gaps of these glasses can miss those of real films by about 2 eV either way. Silica's is 9.9 eV against a measured 8.9 (Afanas'ev and Stesmans, 2000)."], "quench_ps": 13.8, "partly_crystallised": false, "density_g_cm3": 7.194, "optical_permittivity_zz": 3.994, "gap_ev": {"r2scan": 2.537, "hse06": 3.369, "dielectric_dependent_pbe0": 4.094, "dielectric_dependent_pbe0_with_vibrations": 4.02}, "cations": {"Al": {"anions_around": 4.0, "median_bond_angstrom": 1.791}, "Dy": {"anions_around": 5.886, "median_bond_angstrom": 2.3}}, "largest_force_left_ev_angstrom": 0.037, "structure_from_learned_potential": {"lattice_angstrom": [[11.703, 0.0, 0.0], [0.0, 11.703, 0.0], [0.0, 0.0, 11.703]], "sites_fractional": [["O", 0.8895, 0.6713, 0.3156], ["O", 0.572, 0.4224, 0.5905], ["Dy", 0.4551, 0.7985, 0.4705], ["O", 0.2461, 0.7286, 0.4397], ["Al", 0.2704, 0.6955, 0.1135], ["Dy", 0.3856, 0.0289, 0.644], ["O", 0.958, 0.944, 0.9233], ["O", 0.9167, 0.9024, 0.1621], ["Dy", 0.2703, 0.0658, 0.3318], ["O", 0.0588, 0.6538, 0.5569], ["O", 0.4585, 0.1274, 0.9644], ["Dy", 0.6436, 0.0298, 0.4238], ["Dy", 0.9792, 0.0355, 0.2896], ["Dy", 0.437, 0.2308, 0.8039], ["O", 0.2398, 0.0164, 0.5259], ["Dy", 0.0046, 0.1284, 0.957], ["Dy", 0.8764, 0.5889, 0.9576], ["N", 0.8723, 0.4937, 0.1311], ["Dy", 0.4963, 0.8716, 0.1916], ["O", 0.1607, 0.7358, 0.2127], ["Dy", 0.1247, 0.5895, 0.7317], ["Dy", 0.6876, 0.2332, 0.6161], ["Al", 0.6082, 0.5287, 0.4839], ["Al", 0.6659, 0.3127, 0.3302], ["O", 0.7287, 0.4542, 0.9148], ["Dy", 0.4611, 0.5202, 0.2025], ["O", 0.9571, 0.3107, 0.9516], ["O", 0.5999, 0.2251, 0.4373], ["Dy", 0.0644, 0.8538, 0.0614], ["O", 0.0467, 0.162, 0.7819], ["O", 0.8137, 0.3408, 0.3672], ["Dy", 0.2339, 0.3431, 0.2432], ["O", 0.332, 0.4652, 0.3516], ["Al", 0.553, 0.0056, 0.9608], ["O", 0.1322, 0.0399, 0.0616], ["O", 0.9782, 0.1148, 0.4706], ["Dy", 0.8033, 0.3375, 0.0477], ["Al", 0.5815, 0.491, 0.9092], ["O", 0.3142, 0.0026, 0.814], ["O", 0.3146, 0.6142, 0.8237], ["O", 0.7543, 0.5732, 0.5091], ["Al", 0.2255, 0.3554, 0.6594], ["Al", 0.2223, 0.8171, 0.3217], ["N", 0.7598, 0.0553, 0.5739], ["Dy", 0.9936, 0.3016, 0.4201], ["O", 0.4645, 0.8812, 0.9889], ["N", 0.6588, 0.2597, 0.1823], ["Dy", 0.113, 0.1296, 0.6151], ["N", 0.3269, 0.2364, 0.6382], ["O", 0.1828, 0.4063, 0.8034], ["N", 0.3654, 0.2284, 0.3182], ["N", 0.4647, 0.4097, 0.8458], ["Dy", 0.8879, 0.7139, 0.5049], ["Dy", 0.7786, 0.8286, 0.2707], ["O", 0.556, 0.134, 0.7097], ["O", 0.8907, 0.8921, 0.4244], ["N", 0.1265, 0.7739, 0.7608], ["Dy", 0.946, 0.8321, 0.7777], ["Dy", 0.7911, 0.9285, 0.0087], ["Dy", 0.6727, 0.9322, 0.6857], ["O", 0.777, 0.0488, 0.2857], ["O", 0.5976, 0.6072, 0.802], ["O", 0.8035, 0.7495, 0.9119], ["Dy", 0.7894, 0.515, 0.3008], ["Dy", 0.1632, 0.8378, 0.579], ["N", 0.5997, 0.465, 0.3376], ["O", 0.5313, 0.9463, 0.5597], ["O", 0.0209, 0.6759, 0.0267], ["O", 0.2785, 0.493, 0.6084], ["O", 0.0852, 0.454, 0.3255], ["Dy", 0.7611, 0.514, 0.7031], ["O", 0.6221, 0.0315, 0.0977], ["Dy", 0.4479, 0.5442, 0.6955], ["Al", 0.898, 0.999, 0.5344], ["O", 0.4016, 0.6991, 0.1859], ["Dy", 0.9822, 0.34, 0.7654], ["N", 0.6561, 0.9343, 0.8724], ["Dy", 0.2996, 0.8024, 0.8233], ["O", 0.5381, 0.5661, 0.0321], ["O", 0.5104, 0.6326, 0.5311], ["O", 0.1063, 0.1963, 0.292], ["Dy", 0.6102, 0.7452, 0.9439], ["O", 0.6779, 0.8012, 0.1107], ["O", 0.8389, 0.1282, 0.0632], ["Dy", 0.0337, 0.5841, 0.1876], ["O", 0.8087, 0.7982, 0.6521], ["O", 0.2485, 0.8114, 0.0158], ["O", 0.355, 0.8877, 0.3301], ["N", 0.0898, 0.3288, 0.5829], ["Dy", 0.3049, 0.0045, 0.0045], ["O", 0.2317, 0.5504, 0.097], ["N", 0.8152, 0.3458, 0.6825], ["Al", 0.7258, 0.1206, 0.1643], ["O", 0.1274, 0.9329, 0.3234], ["O", 0.371, 0.3616, 0.1059], ["Dy", 0.4261, 0.3238, 0.466], ["O", 0.0081, 0.9486, 0.6291], ["O", 0.9428, 0.5482, 0.7805], ["N", 0.6044, 0.8558, 0.3478], ["Dy", 0.4714, 0.2038, 0.1495], ["O", 0.3447, 0.8302, 0.6414], ["Dy", 0.1938, 0.5491, 0.4517], ["Dy", 0.3057, 0.4643, 0.9414], ["O", 0.3812, 0.0378, 0.1701]]}, "structure_after_r2scan": {"lattice_angstrom": [[11.615, 0.074, 0.103], [0.074, 11.53, 0.196], [0.103, 0.196, 11.839]], "sites_fractional": [["O", 0.8927, 0.6711, 0.3182], ["O", 0.5609, 0.4138, 0.5857], ["Dy", 0.457, 0.8004, 0.4727], ["O", 0.2473, 0.7201, 0.4402], ["Al", 0.2742, 0.6958, 0.1135], ["Dy", 0.386, 0.0312, 0.6413], ["O", 0.9606, 0.9443, 0.9201], ["O", 0.9235, 0.9012, 0.1625], ["Dy", 0.2699, 0.0642, 0.3313], ["O", 0.0564, 0.6552, 0.5581], ["O", 0.4597, 0.1283, 0.9641], ["Dy", 0.6498, 0.0316, 0.4264], ["Dy", 0.9836, 0.0328, 0.2895], ["Dy", 0.4317, 0.2271, 0.8018], ["O", 0.2415, 0.0191, 0.5246], ["Dy", 0.0041, 0.1312, 0.9535], ["Dy", 0.8861, 0.5845, 0.9577], ["N", 0.8726, 0.4939, 0.1356], ["Dy", 0.499, 0.8717, 0.1948], ["O", 0.1627, 0.7413, 0.209], ["Dy", 0.1259, 0.5888, 0.7292], ["Dy", 0.684, 0.2412, 0.6153], ["Al", 0.6061, 0.5249, 0.4844], ["Al", 0.6634, 0.3123, 0.3294], ["O", 0.7272, 0.4637, 0.9213], ["Dy", 0.4573, 0.5171, 0.2003], ["O", 0.9559, 0.3185, 0.9467], ["O", 0.5983, 0.2231, 0.4377], ["Dy", 0.0673, 0.8541, 0.0539], ["O", 0.0413, 0.1622, 0.7774], ["O", 0.8108, 0.3394, 0.3712], ["Dy", 0.2345, 0.3445, 0.2426], ["O", 0.3281, 0.4609, 0.3533], ["Al", 0.5583, 0.0079, 0.9641], ["O", 0.1333, 0.0404, 0.0566], ["O", 0.9815, 0.1159, 0.4673], ["Dy", 0.8024, 0.3408, 0.049], ["Al", 0.5776, 0.4926, 0.9075], ["O", 0.32, 0.0029, 0.8133], ["O", 0.3108, 0.6115, 0.8202], ["O", 0.7517, 0.5719, 0.5096], ["Al", 0.2229, 0.3547, 0.6605], ["Al", 0.2247, 0.8106, 0.3219], ["N", 0.7609, 0.0587, 0.5764], ["Dy", 0.993, 0.3025, 0.4163], ["O", 0.4728, 0.8815, 0.9967], ["N", 0.6588, 0.2612, 0.1844], ["Dy", 0.1133, 0.1324, 0.6132], ["N", 0.322, 0.2328, 0.6373], ["O", 0.1848, 0.4005, 0.8041], ["N", 0.37, 0.2257, 0.3175], ["N", 0.4658, 0.4061, 0.8461], ["Dy", 0.8854, 0.7141, 0.5058], ["Dy", 0.7807, 0.8313, 0.2717], ["O", 0.5549, 0.1339, 0.7088], ["O", 0.8878, 0.895, 0.4268], ["N", 0.125, 0.775, 0.7565], ["Dy", 0.9451, 0.8345, 0.7754], ["Dy", 0.7947, 0.9257, 0.0092], ["Dy", 0.6711, 0.9337, 0.6883], ["O", 0.7811, 0.0467, 0.2831], ["O", 0.5935, 0.6111, 0.7998], ["O", 0.8061, 0.7475, 0.9159], ["Dy", 0.7869, 0.517, 0.3027], ["Dy", 0.1639, 0.8391, 0.5709], ["N", 0.5965, 0.4657, 0.3386], ["O", 0.5348, 0.946, 0.561], ["O", 0.0278, 0.6731, 0.0249], ["O", 0.2767, 0.494, 0.6099], ["O", 0.0831, 0.4537, 0.3242], ["Dy", 0.7607, 0.5299, 0.7087], ["O", 0.6225, 0.032, 0.1011], ["Dy", 0.4457, 0.543, 0.694], ["Al", 0.8991, 0.0016, 0.5336], ["O", 0.4034, 0.7002, 0.1881], ["Dy", 0.9755, 0.3431, 0.7599], ["N", 0.6629, 0.9395, 0.8751], ["Dy", 0.2952, 0.8014, 0.8176], ["O", 0.5273, 0.5662, 0.027], ["O", 0.5115, 0.6317, 0.5338], ["O", 0.1093, 0.1949, 0.289], ["Dy", 0.6125, 0.7437, 0.9509], ["O", 0.6816, 0.7967, 0.1151], ["O", 0.8381, 0.1295, 0.059], ["Dy", 0.0301, 0.5894, 0.1929], ["O", 0.8055, 0.791, 0.6561], ["O", 0.2535, 0.8095, 0.0094], ["O", 0.3558, 0.8843, 0.3312], ["N", 0.0887, 0.3356, 0.5781], ["Dy", 0.3098, 0.0015, 0.0027], ["O", 0.2406, 0.5487, 0.1027], ["N", 0.8039, 0.3542, 0.692], ["Al", 0.727, 0.1203, 0.1634], ["O", 0.1267, 0.9255, 0.3404], ["O", 0.3701, 0.3572, 0.1044], ["Dy", 0.4232, 0.3226, 0.4643], ["O", 0.007, 0.9491, 0.6273], ["O", 0.9432, 0.5506, 0.7778], ["N", 0.6064, 0.8579, 0.3504], ["Dy", 0.4719, 0.2005, 0.1488], ["O", 0.3433, 0.8304, 0.6381], ["Dy", 0.1864, 0.5418, 0.4551], ["Dy", 0.3051, 0.4623, 0.941], ["O", 0.3772, 0.0353, 0.1689]]}, "run_times": ["r²SCAN and HSE06 on the channel's crystal in our DFT code (8 atoms): 279 s on 16 vCPUs (AMD EPYC).", "melt, quench and vibrations of the glass with PET-MAD, 6 runs (104 atoms): 2,412 to 2,528 s each on 4 vCPUs (AMD EPYC).", "r²SCAN relaxation of the glass in our DFT code, 6 runs (104 atoms): 136 to 326 s each on 16 vCPUs (AMD EPYC, Intel Xeon).", "levels of the glass in our DFT code, once with HSE06 and twice with dielectric-dependent PBE0, 6 runs (104 atoms): 237 to 625 s each on 16 vCPUs (AMD EPYC, Intel Xeon).", "melt and quench of the insulator on the channel with PET-MAD, 10 runs (241 atoms): 573 to 3,084 s each on 16 vCPUs (AMD EPYC, Intel Xeon).", "r²SCAN relaxation of the stack in our DFT code, 10 runs (241 atoms): 397 to 1,240 s each on 16 vCPUs (AMD EPYC, Intel Xeon)."]}